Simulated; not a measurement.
{"formula": "MnTiSb2O8", "space_group": "Cmmm", "property": "magnetic ordering temperature, exchange couplings and magnons", "method": {"name": "r²SCAN+U (U = 1.7 eV on Mn and 1.4 eV on Ti) fit to collinear orders' energies, with a classical Monte Carlo", "program": "The DFT code and UppASD 6.0.2", "known_error": "On oxides and fluorides with a U it was mostly too low, and came within a quarter of the measured ordering temperature for 7 of 9 in our first test but only 1 of 11 in a second, where it gave 0.1 to 2 times the measured one, and it was far too high for a ferromagnetic iodide."}, "notes": ["These values belong to the calculated collinear order, which may well not be the real one, and another order would have others.", "The couplings are from the energies of collinear orders, with the relaxed crystal held. 10 runs were made, in cells of up to 24 atoms. The k-meshes have 72 points.", "They are fitted to E = −Σ J e·e over pairs of unit vectors, so a positive J favours parallel spins. There are 5 couplings, out to 9.0 Å, which take in those of longer bonds. The fit has no separate term for one bond within that reach. They have as many terms as there are energies, so nothing tests the fit.", "The model leaves out anisotropy, which can hold a collinear order against a small gain.", "The Curie–Weiss temperature is much rougher than an ordering temperature, and can have the wrong sign where couplings compete.", "A coupling's neighbours are the number of such pairs that an atom of its first site has, on average.", "With the same couplings, quantum spins S would have mean-field and Curie–Weiss temperatures (S + 1)/S times as large as these classical ones.", "With a U the couplings and magnons may still be too strong. Classical spins order too low, which can hide that in the temperature.", "The values leave out spin–orbit coupling.", "The remaining notes are on the crystal's structure and ground state.", "In our tests on oxides of divalent Mn or Ni, the gap in r²SCAN with a U was mostly too narrow, by up to 1.8 eV.", "r²SCAN+U can choose the wrong magnetic order, or give one to a crystal that really has none."], "caution": "Some of these results are doubtful; see the notes after them.", "structure": {"cell": {"a": 6.527, "b": 6.781, "c": 6.213}, "sites": [["Mn", "2a", 0, 0, 0], ["Ti", "2d", 0, 0, 0.5], ["Sb", "4l", 0, 0.5, 0.2507], ["O", "4i", 0, 0.3141, 0], ["O", "4j", 0, 0.3044, 0.5], ["O", "8o", 0.2008, 0, 0.2716]], "relaxed_in": "r²SCAN+U (U = 1.7 eV on Mn and 1.4 eV on Ti)", "starting_structure": "a calculated one from the Alexandria database"}, "values": {"neel_temperature_K": null, "mean_field_temperature_K": null, "curie_weiss_temperature_K": -35, "model_keeps_the_order": false, "magnon_bandwidth_meV": null, "mean_spins_with_what_they_induce_μB": {"Mn": 5.0}, "chief_couplings": [{"pair": "Mn–Mn", "distance_Å": 4.71, "neighbours": 4, "spins": "half opposed", "J_meV": -0.5}, {"pair": "Mn–Mn", "distance_Å": 6.21, "neighbours": 2, "spins": "opposed", "J_meV": -0.86}, {"pair": "Mn–Mn", "distance_Å": 6.53, "neighbours": 2, "spins": "opposed", "J_meV": -2.87}, {"pair": "Mn–Mn", "distance_Å": 7.79, "neighbours": 8, "spins": "half opposed", "J_meV": 0.04}, {"pair": "Mn–Mn", "distance_Å": 9.01, "neighbours": 4, "spins": "parallel", "J_meV": 0.02}]}, "ground_state": {"method": "r²SCAN+U", "program": "dft", "energy_above_hull_meV_per_atom": 23, "magnetic_order": "antiferromagnetic"}, "notes_on_the_results": {"notes": ["All of one atom's couplings add up to: Mn +7.53 meV. In such a sum each counts as positive where it favours this order. In the model, parallel spins lie 8.3 meV per spin above this order, with the structure held.", "Cooled in UppASD, the model ends in a spiral or canted state, 0.06 meV per spin below this order. That gain is 1.4% of the cooled state's energy. In that state the Mn–Mn pairs at 4.71 Å that are parallel in this order have a mean cosine of −0.10, and the Mn–Mn pairs at 4.71 Å that are opposed in this order have a mean cosine of −0.06.", "In a classical Monte Carlo (UppASD) the cooled state orders at 13 K, against 29 K in mean field. Since that state isn't the collinear order that was calculated, neither of its temperatures is given as a value. In one direction the order has next to no stiffness, so the Monte Carlo's figure depends much on the shape of the sample that was simulated, and isn't given as a value."]}, "run_times": {"this_property": ["r²SCAN+U single point, 10 runs (24 atoms, 72 k-points, spin-polarised): 9 to 23 s each on 16 vCPUs (AMD EPYC), summing to 2.4 min.", "UppASD, classical Heisenberg Monte Carlo temperature scan with the model's ground state (2 spins and 20 couplings per cell, supercells of some thousands of spins): 20 s on 16 vCPUs (Intel Xeon).", "Together these used 43 vCPU-minutes."]}}